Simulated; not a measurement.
{"formula": "CrCmO3", "space_group": "Pnma", "property": "magnetic ground state among collinear orders", "method": {"name": "r²SCAN+U (U = 1 eV on Cr)", "program": "dft", "known_error": "On oxides and halides with a U in our tests, it told rightly whether a magnet has a net moment or is an antiferromagnet in 158 of 184, missed measured ordered moments by 0.3 μB on average, and gave an order to 10 of 11 that really have none."}, "notes": ["The moments are spins alone, and a site's is that within a sphere whose radius is about 0.4 of its atom's shortest bond.", "The values with spin–orbit coupling rest on a further run, with no atom moved and the spins started along c. All the others leave it out.", "Nearly all the compounds of Cm from which the hull is built are copies of like elements' compounds, so a missing competing phase is likelier than usual.", "The fillings of the 5f orbitals in these states weren't compared, so some of the difference between them may not be a coupling of the spins.", "In our tests on oxides, the gap in r²SCAN with a U missed measured ones by 0.5 eV on average, and was about as often too wide as too narrow.", "With spin–orbit coupling a gap in r²SCAN+U is usually too narrow, so it needn't be nearer the real one than the gap without."], "caution": "Some of these results are doubtful; see the notes after them.", "structure": {"cell": {"a": 5.537, "b": 7.691, "c": 5.389}, "sites": [["Cr", "4a", 0, 0, 0], ["Cm", "4c", 0.052, 0.25, 0.4874], ["O", "4c", 0.4772, 0.25, 0.5875], ["O", "8d", 0.2075, 0.5462, 0.7057]], "relaxed_in": "r²SCAN+U (U = 1 eV on Cr)", "starting_structure": "a guess, made by putting other elements into another crystal's structure, with its cell estimated from like compounds, by learned potentials and a fit to DFT's volumes"}, "values": {"magnetic_order": "antiferromagnetic", "kind_of_order_is_decided_in_this_method": true, "net_moment_μB_per_formula_unit": 0.0, "site_moments_μB": {"Cr": [2.38, -2.38], "Cm": [6.38, -6.38]}, "with_spin_orbit": {"sizes_of_spin_moments_μB": {"Cr": 2.38, "Cm": 6.2}}, "without_it_on_the_same_k_points": {"sizes_of_spin_moments_μB": {"Cr": 2.38, "Cm": 6.38}}, "list_of_orders": [{"order": "the ground state's order (spins opposed in half of the Cm–Cr pairs at 3.15 Å, all of the Cm–Cm pairs at 3.78 Å, all of the Cr–Cr pairs at 3.86 Å, all at 3.87 Å, all of the Cm–Cm pairs at 3.90 Å and none at 5.20 Å)", "energy_meV_per_magnetic_atom": -47}, {"order": "spins opposed in half of the Cm–Cr pairs at 3.15 Å, all of the Cm–Cm pairs at 3.78 Å, all of the Cr–Cr pairs at 3.86 Å, all at 3.87 Å, none of the Cm–Cm pairs at 3.90 Å and all at 5.20 Å", "energy_meV_per_magnetic_atom": -45}, {"order": "Cm opposed to Cr (spins opposed in all of the Cm–Cr pairs at 3.15 Å, none of the Cm–Cm pairs at 3.78 Å, none of the Cr–Cr pairs at 3.86 Å, none at 3.87 Å, none of the Cm–Cm pairs at 3.90 Å and none at 5.20 Å)", "energy_meV_per_magnetic_atom": -45}, {"order": "parallel spins", "energy_meV_per_magnetic_atom": 0}]}, "ground_state": {"method": "r²SCAN+U", "program": "dft", "energy_above_hull_meV_per_atom": 0}, "notes_on_the_results": {"notes": ["By their coarse meshes of k-points, the list's energies can be several meV off.", "Spins are opposed in half of the Cm–Cr pairs at 3.14 Å and in half at 3.27 Å. The spins form (011) layers 1.2 Å apart, two up and two down. The pairs that O bridges at over 140° are Cr–O–Cr at 3.85 Å (152°) and 3.86 Å (152°), all opposed; and Cm–O–Cm at 5.18 Å (160°), all parallel.", "This is the lowest state found from 39 collinear starts. The list's distances and energies, per Cr or Cm atom, are from rougher runs with fewer k-points, on the structure relaxed from parallel spins. With the two compared states relaxed and with the full k-points, this state lies 49 meV per Cr or Cm atom below parallel spins. The list leaves out further states, from −44 up."]}}